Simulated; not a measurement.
{"material": "amorphous Ta₀.₆Zr₀.₄O₂.₃ on 4H-SiC", "family": "amorphous insulators on GaN and silicon carbide", "design": {"channel": "4H-SiC", "host": "Ta", "guest": "Zr", "share": 0.4, "nitrogen": 0}, "what": "one periodic stack of amorphous Ta₀.₆Zr₀.₄O₂.₃ and 4H-SiC(0001), with two interfaces", "formula": "Ta18Zr12C120H24O81Si120", "method": "Quenched from the melt with the learned potential PET-MAD, and partly relaxed in r²SCAN with the channel's inner planes held. The barriers use this stack's line-up, HSE06 edges for the channel, and dielectric-dependent PBE0 edges for the vibrating glass. The channel is two mirrored halves, whose backs are capped with hydrogen and face each other across a gap.", "check_against_measurements": {"summary": "Barriers for holes were compared with 18 photoemission values from three groups, mostly of simple oxides on GaN. A change of insulator within one group's values was 0.63 eV off, against 1.03 eV for predicting no change, but among the metal oxides alone it was hardly better than predicting no change. Barriers for electrons failed the same check (1.6 eV off, no better than no change), and oxynitrides, the interface's own dipole and the other properties are unchecked.", "properties": {"barrier for holes": {"bar": "missed, with an error in a change of 0.63 eV, where 0.5 was allowed and predicting no change gives 1.03", "least_change_taken_as_resolved": "0.65 eV"}}, "failed": {"barrier for electrons": "an error in a change of 1.63 eV, against a bar of 0.50 and 1.60 for predicting no change"}}, "known_limit": "Against 12 measured cases on GaN and SiC, ten of this method's conduction edges were within about 0.8 eV, as often high as low. MgO's was about 3 eV too low, and that of an oxide of Al and Ti 1.5 eV too high. So a change in the barrier for electrons between insulators was no better than predicting none.", "caveats": ["By our own rule, a cell is partly crystallised if its cations' strongest Bragg peak is over half a perfect crystal's. Glassy ones have 0.15 to 0.4 of it, and some lie between.", "The hybrid's gaps of these glasses can miss those of real films by about 2 eV either way. Silica's is 9.9 eV against a measured 8.9 (Afanas'ev and Stesmans, 2000), and MgO's barriers on GaN are 2.3 eV for holes and 0.1 for electrons, against a measured 1.2 and 2.8 (Supardan and colleagues, 2019)."], "quench_ps": 13.8, "partly_crystallised": false, "strongest_bragg_peak_of_the_cations": 0.438, "barriers_ev": {"electrons": -0.14, "holes": 2.489}, "r2scan_gap_at_one_k_point_ev": 2.067, "largest_force_left_ev_angstrom": 0.177, "structure_from_learned_potential": {"lattice_angstrom": [[9.228, 5.328, 0.0], [-9.228, 5.328, 0.0], [0.0, 0.0, 46.545]], "sites_fractional": [["Si", 0.9984, 0.5049, 0.589], ["Si", 0.1658, 0.8363, 0.588], ["Si", 0.001, 0.0017, 0.5894], ["Si", 0.1638, 0.3353, 0.5894], ["Si", 0.3293, 0.666, 0.5881], ["Si", 0.3318, 0.1675, 0.5884], ["Si", 0.4933, 0.5002, 0.5907], ["Si", 0.6651, 0.8339, 0.589], ["Si", 0.4982, 0.0021, 0.5881], ["Si", 0.6677, 0.3336, 0.5907], ["Si", 0.8303, 0.6712, 0.5906], ["Si", 0.8295, 0.1658, 0.5892], ["C", 0.1653, 0.6692, 0.5748], ["C", 0.3323, 0.0014, 0.5746], ["C", 0.1658, 0.1689, 0.5756], ["C", 0.3299, 0.5008, 0.5749], ["C", 0.4976, 0.8343, 0.5754], ["C", 0.5004, 0.3353, 0.5769], ["C", 0.6628, 0.6659, 0.5761], ["C", 0.8334, 0.0011, 0.5758], ["C", 0.6648, 0.1674, 0.5751], ["C", 0.8304, 0.5027, 0.5765], ["C", 0.9986, 0.8343, 0.5753], ["C", 0.9962, 0.3347, 0.5762], ["Si", 0.1664, 0.6669, 0.5345], ["Si", 0.3331, 0.0002, 0.5344], ["Si", 0.1665, 0.1671, 0.535], ["Si", 0.333, 0.5001, 0.5348], ["Si", 0.4996, 0.8334, 0.5348], ["Si", 0.5005, 0.3341, 0.5356], ["Si", 0.6658, 0.6661, 0.5354], ["Si", 0.8335, 0.0002, 0.5351], ["Si", 0.6664, 0.167, 0.5348], ["Si", 0.8324, 0.5005, 0.5355], ["Si", 0.9994, 0.8332, 0.5349], ["Si", 0.9992, 0.3336, 0.5352], ["C", 0.1667, 0.5, 0.5213], ["C", 0.3333, 0.8333, 0.5213], ["C", 0.1667, 1.0, 0.5213], ["C", 0.3333, 0.3333, 0.5213], ["C", 0.5, 0.6667, 0.5213], ["C", 0.5, 0.1667, 0.5213], ["C", 0.6667, 0.5, 0.5213], ["C", 0.8333, 0.8333, 0.5213], ["C", 0.6667, 1.0, 0.5213], ["C", 0.8333, 0.3333, 0.5213], ["C", 0.0, 0.6667, 0.5213], ["C", 0.0, 0.1667, 0.5213], ["Si", 0.1667, 0.5, 0.4806], ["Si", 0.3333, 0.8333, 0.4806], ["Si", 0.1667, 1.0, 0.4806], ["Si", 0.3333, 0.3333, 0.4806], ["Si", 0.5, 0.6667, 0.4806], ["Si", 0.5, 0.1667, 0.4806], ["Si", 0.6667, 0.5, 0.4806], ["Si", 0.8333, 0.8333, 0.4806], ["Si", 0.6667, 1.0, 0.4806], ["Si", 0.8333, 0.3333, 0.4806], ["Si", 0.0, 0.6667, 0.4806], ["Si", 0.0, 0.1667, 0.4806], ["C", 0.1667, 0.6667, 0.467], ["C", 0.3333, 0.0, 0.467], ["C", 0.1667, 0.1667, 0.467], ["C", 0.3333, 0.5, 0.467], ["C", 0.5, 0.8333, 0.467], ["C", 0.5, 0.3333, 0.467], ["C", 0.6667, 0.6667, 0.467], ["C", 0.8333, 0.0, 0.467], ["C", 0.6667, 0.1667, 0.467], ["C", 0.8333, 0.5, 0.467], ["C", 0.0, 0.8333, 0.467], ["C", 0.0, 0.3333, 0.467], ["Si", 0.1667, 0.6667, 0.4265], ["Si", 0.3333, 0.0, 0.4265], ["Si", 0.1667, 0.1667, 0.4265], ["Si", 0.3333, 0.5, 0.4265], ["Si", 0.5, 0.8333, 0.4265], ["Si", 0.5, 0.3333, 0.4265], ["Si", 0.6667, 0.6667, 0.4265], ["Si", 0.8333, 0.0, 0.4265], ["Si", 0.6667, 0.1667, 0.4265], ["Si", 0.8333, 0.5, 0.4265], ["Si", 0.0, 0.8333, 0.4265], ["Si", 0.0, 0.3333, 0.4265], ["C", 1.0, 0.5, 0.4131], ["C", 0.1667, 0.8333, 0.4131], ["C", 0.0, 0.0, 0.4131], ["C", 0.1667, 0.3333, 0.4131], ["C", 0.3333, 0.6667, 0.4131], ["C", 0.3333, 0.1667, 0.4131], ["C", 0.5, 0.5, 0.4131], ["C", 0.6667, 0.8333, 0.4131], ["C", 0.5, 1.0, 0.4131], ["C", 0.6667, 0.3333, 0.4131], ["C", 0.8333, 0.6667, 0.4131], ["C", 0.8333, 0.1667, 0.4131], ["Si", 1.0, 0.5, 0.3724], ["Si", 0.1667, 0.8333, 0.3724], ["Si", 0.0, 0.0, 0.3724], ["Si", 0.1667, 0.3333, 0.3724], ["Si", 0.3333, 0.6667, 0.3724], ["Si", 0.3333, 0.1667, 0.3724], ["Si", 0.5, 0.5, 0.3724], ["Si", 0.6667, 0.8333, 0.3724], ["Si", 0.5, 1.0, 0.3724], ["Si", 0.6667, 0.3333, 0.3724], ["Si", 0.8333, 0.6667, 0.3724], ["Si", 0.8333, 0.1667, 0.3724], ["C", 0.1667, 0.6667, 0.3588], ["C", 0.3333, 0.0, 0.3588], ["C", 0.1667, 0.1667, 0.3588], ["C", 0.3333, 0.5, 0.3588], ["C", 0.5, 0.8333, 0.3588], ["C", 0.5, 0.3333, 0.3588], ["C", 0.6667, 0.6667, 0.3588], ["C", 0.8333, 0.0, 0.3588], ["C", 0.6667, 0.1667, 0.3588], ["C", 0.8333, 0.5, 0.3588], ["C", 0.0, 0.8333, 0.3588], ["C", 0.0, 0.3333, 0.3588], ["H", 0.1667, 0.6667, 0.3359], ["H", 0.3333, 0.0, 0.3359], ["H", 0.1667, 0.1667, 0.3359], ["H", 0.3333, 0.5, 0.3359], ["H", 0.5, 0.8333, 0.3359], ["H", 0.5, 0.3333, 0.3359], ["H", 0.6667, 0.6667, 0.3359], ["H", 0.8333, 0.0, 0.3359], ["H", 0.6667, 0.1667, 0.3359], ["H", 0.8333, 0.5, 0.3359], ["H", 0.0, 0.8333, 0.3359], ["H", 0.0, 0.3333, 0.3359], ["Si", 0.0021, 0.505, 0.9992], ["Si", 0.1666, 0.8347, 0.0007], ["Si", 0.0004, 0.0058, 0.0008], ["Si", 0.1668, 0.334, 0.9985], ["Si", 0.3312, 0.6662, 0.9995], ["Si", 0.332, 0.1692, 0.002], ["Si", 0.4991, 0.5017, 0.0008], ["Si", 0.666, 0.8377, 0.0009], ["Si", 0.4988, 0.0065, 0.9998], ["Si", 0.6657, 0.3369, 0.9999], ["Si", 0.8305, 0.6761, 0.998], ["Si", 0.83, 0.1691, 0.9986], ["C", 0.1673, 0.669, 0.0137], ["C", 0.3318, 0.0014, 0.0142], ["C", 0.1666, 0.1709, 0.0143], ["C", 0.331, 0.5007, 0.0134], ["C", 0.497, 0.8363, 0.0125], ["C", 0.4998, 0.3357, 0.014], ["C", 0.6649, 0.6697, 0.0139], ["C", 0.8327, 0.0045, 0.0137], ["C", 0.6661, 0.1698, 0.0137], ["C", 0.834, 0.5068, 0.0117], ["C", 1.0, 0.8366, 0.0129], ["C", 0.9995, 0.3353, 0.0119], ["Si", 0.1668, 0.6669, 0.0541], ["Si", 0.3331, 1.0, 0.0544], ["Si", 0.1666, 0.1678, 0.0544], ["Si", 0.3325, 0.4999, 0.0539], ["Si", 0.4992, 0.8337, 0.0536], ["Si", 0.5002, 0.3337, 0.0543], ["Si", 0.6667, 0.6671, 0.0541], ["Si", 0.8332, 0.0011, 0.054], ["Si", 0.6668, 0.167, 0.0539], ["Si", 0.8336, 0.5016, 0.0532], ["Si", 0.9997, 0.8335, 0.0538], ["Si", 0.9999, 0.3335, 0.0533], ["C", 0.1667, 0.5, 0.0675], ["C", 0.3333, 0.8333, 0.0675], ["C", 0.1667, 1.0, 0.0675], ["C", 0.3333, 0.3333, 0.0675], ["C", 0.5, 0.6667, 0.0675], ["C", 0.5, 0.1667, 0.0675], ["C", 0.6667, 0.5, 0.0675], ["C", 0.8333, 0.8333, 0.0675], ["C", 0.6667, 1.0, 0.0675], ["C", 0.8333, 0.3333, 0.0675], ["C", 0.0, 0.6667, 0.0675], ["C", 0.0, 0.1667, 0.0675], ["Si", 0.1667, 0.5, 0.1082], ["Si", 0.3333, 0.8333, 0.1082], ["Si", 0.1667, 1.0, 0.1082], ["Si", 0.3333, 0.3333, 0.1082], ["Si", 0.5, 0.6667, 0.1082], ["Si", 0.5, 0.1667, 0.1082], ["Si", 0.6667, 0.5, 0.1082], ["Si", 0.8333, 0.8333, 0.1082], ["Si", 0.6667, 1.0, 0.1082], ["Si", 0.8333, 0.3333, 0.1082], ["Si", 0.0, 0.6667, 0.1082], ["Si", 0.0, 0.1667, 0.1082], ["C", 0.1667, 0.6667, 0.1217], ["C", 0.3333, 0.0, 0.1217], ["C", 0.1667, 0.1667, 0.1217], ["C", 0.3333, 0.5, 0.1217], ["C", 0.5, 0.8333, 0.1217], ["C", 0.5, 0.3333, 0.1217], ["C", 0.6667, 0.6667, 0.1217], ["C", 0.8333, 0.0, 0.1217], ["C", 0.6667, 0.1667, 0.1217], ["C", 0.8333, 0.5, 0.1217], ["C", 0.0, 0.8333, 0.1217], ["C", 0.0, 0.3333, 0.1217], ["Si", 0.1667, 0.6667, 0.1623], ["Si", 0.3333, 0.0, 0.1623], ["Si", 0.1667, 0.1667, 0.1623], ["Si", 0.3333, 0.5, 0.1623], ["Si", 0.5, 0.8333, 0.1623], ["Si", 0.5, 0.3333, 0.1623], ["Si", 0.6667, 0.6667, 0.1623], ["Si", 0.8333, 0.0, 0.1623], ["Si", 0.6667, 0.1667, 0.1623], ["Si", 0.8333, 0.5, 0.1623], ["Si", 0.0, 0.8333, 0.1623], ["Si", 0.0, 0.3333, 0.1623], ["C", 1.0, 0.5, 0.1757], ["C", 0.1667, 0.8333, 0.1757], ["C", 0.0, 0.0, 0.1757], ["C", 0.1667, 0.3333, 0.1757], ["C", 0.3333, 0.6667, 0.1757], ["C", 0.3333, 0.1667, 0.1757], ["C", 0.5, 0.5, 0.1757], ["C", 0.6667, 0.8333, 0.1757], ["C", 0.5, 1.0, 0.1757], ["C", 0.6667, 0.3333, 0.1757], ["C", 0.8333, 0.6667, 0.1757], ["C", 0.8333, 0.1667, 0.1757], ["Si", 1.0, 0.5, 0.2164], ["Si", 0.1667, 0.8333, 0.2164], ["Si", 0.0, 0.0, 0.2164], ["Si", 0.1667, 0.3333, 0.2164], ["Si", 0.3333, 0.6667, 0.2164], ["Si", 0.3333, 0.1667, 0.2164], ["Si", 0.5, 0.5, 0.2164], ["Si", 0.6667, 0.8333, 0.2164], ["Si", 0.5, 1.0, 0.2164], ["Si", 0.6667, 0.3333, 0.2164], ["Si", 0.8333, 0.6667, 0.2164], ["Si", 0.8333, 0.1667, 0.2164], ["C", 0.1667, 0.6667, 0.2299], ["C", 0.3333, 0.0, 0.2299], ["C", 0.1667, 0.1667, 0.2299], ["C", 0.3333, 0.5, 0.2299], ["C", 0.5, 0.8333, 0.2299], ["C", 0.5, 0.3333, 0.2299], ["C", 0.6667, 0.6667, 0.2299], ["C", 0.8333, 0.0, 0.2299], ["C", 0.6667, 0.1667, 0.2299], ["C", 0.8333, 0.5, 0.2299], ["C", 0.0, 0.8333, 0.2299], ["C", 0.0, 0.3333, 0.2299], ["H", 0.1667, 0.6667, 0.2529], ["H", 0.3333, 0.0, 0.2529], ["H", 0.1667, 0.1667, 0.2529], ["H", 0.3333, 0.5, 0.2529], ["H", 0.5, 0.8333, 0.2529], ["H", 0.5, 0.3333, 0.2529], ["H", 0.6667, 0.6667, 0.2529], ["H", 0.8333, 0.0, 0.2529], ["H", 0.6667, 0.1667, 0.2529], ["H", 0.8333, 0.5, 0.2529], ["H", 0.0, 0.8333, 0.2529], ["H", 0.0, 0.3333, 0.2529], ["O", 0.2822, 0.3259, 0.6853], ["O", 0.3023, 0.2622, 0.8494], ["O", 0.4947, 0.0054, 0.6242], ["Zr", 0.5035, 0.8118, 0.6514], ["O", 0.87, 0.7662, 0.8169], ["Ta", 0.4324, 0.324, 0.7674], ["O", 0.5187, 0.9013, 0.8463], ["O", 0.0673, 0.0201, 0.8412], ["O", 0.7641, 0.6463, 0.9094], ["O", 0.3159, 0.8499, 0.9205], ["O", 0.0489, 0.1385, 0.7251], ["O", 0.691, 0.8516, 0.7342], ["Zr", 0.7806, 0.046, 0.7056], ["O", 0.7869, 0.9605, 0.8521], ["O", 0.3303, 0.1474, 0.6234], ["O", 0.516, 0.4494, 0.8049], ["Zr", 0.6743, 0.1966, 0.9377], ["Zr", 0.3097, 0.4707, 0.6538], ["O", 0.8659, 0.9628, 0.9166], ["O", 0.6041, 0.2857, 0.7626], ["O", 0.1797, 0.834, 0.9648], ["O", 0.1115, 0.4227, 0.7957], ["O", 0.0051, 0.0216, 0.9664], ["O", 0.8598, 0.9353, 0.6828], ["O", 0.3533, 0.1963, 0.7324], ["O", 0.6362, 0.9958, 0.6725], ["O", 0.2792, 0.3393, 0.9091], ["O", 0.5221, 0.5122, 0.7492], ["Ta", 0.1556, 0.654, 0.935], ["O", 0.0049, 0.6319, 0.9135], ["O", 0.4675, 0.4938, 0.625], ["O", 0.6619, 0.8172, 0.7995], ["O", 0.2867, 0.7031, 0.8132], ["O", 0.6397, 0.4541, 0.8651], ["Ta", 0.338, 0.0216, 0.6514], ["O", 0.8339, 0.6936, 0.6253], ["O", 0.1514, 0.8527, 0.8166], ["O", 0.1742, 0.328, 0.9628], ["O", 0.6722, 0.8451, 0.9661], ["O", 0.1523, 0.4568, 0.7419], ["Ta", 0.211, 0.1611, 0.7056], ["O", 0.1763, 0.8447, 0.6238], ["O", 0.0063, 0.9975, 0.6243], ["O", 0.8071, 0.697, 0.763], ["O", 0.4677, 0.651, 0.674], ["O", 0.0989, 0.4992, 0.8532], ["Zr", 0.1875, 0.3817, 0.874], ["O", 0.6517, 0.0457, 0.9016], ["Zr", 0.3712, 0.5172, 0.9358], ["O", 0.255, 0.7871, 0.87], ["Zr", 0.8286, 0.1265, 0.8767], ["O", 0.4297, 0.6936, 0.7709], ["O", 0.6618, 0.3316, 0.9651], ["O", 0.1838, 0.0177, 0.6769], ["O", 0.494, 0.0266, 0.9646], ["O", 0.8119, 0.1603, 0.6243], ["O", 0.4689, 0.1258, 0.9146], ["Ta", 0.8904, 0.9465, 0.8211], ["O", 0.9587, 0.0596, 0.7878], ["O", 0.8503, 0.1963, 0.741], ["O", 0.5941, 0.0437, 0.7288], ["O", 0.0107, 0.7152, 0.6723], ["Ta", 0.493, 0.8374, 0.8091], ["O", 0.0257, 0.5257, 0.9643], ["O", 0.79, 0.267, 0.8524], ["O", 0.3187, 0.6499, 0.9638], ["O", 0.3222, 0.6653, 0.624], ["O", 0.3551, 0.1565, 0.7974], ["Ta", 0.2179, 0.5881, 0.7708], ["O", 0.5373, 0.003, 0.7887], ["Ta", 0.7431, 0.7843, 0.9344], ["O", 0.1667, 0.5345, 0.6718], ["O", 0.5044, 0.1528, 0.6699], ["Ta", 0.6968, 0.1861, 0.6528], ["Ta", 0.4807, 0.4325, 0.844], ["O", 0.0162, 0.2426, 0.8441], ["Zr", 0.9628, 0.7003, 0.7873], ["O", 0.1649, 0.3416, 0.624], ["Ta", 0.9356, 0.3486, 0.8243], ["Ta", 0.3103, 0.0159, 0.9397], ["Zr", 0.9374, 0.8502, 0.6551], ["Ta", 0.2563, 0.0621, 0.8298], ["O", 0.8233, 0.706, 0.9637], ["O", 0.681, 0.3208, 0.6257], ["O", 0.2501, 0.3001, 0.7706], ["Zr", 0.0372, 0.249, 0.7636], ["O", 0.9498, 0.6442, 0.8607], ["O", 0.3199, 0.8403, 0.6662], ["O", 0.3886, 0.0669, 0.8558], ["O", 0.1725, 0.0325, 0.9183], ["O", 0.8316, 0.2302, 0.7931], ["O", 0.779, 0.3577, 0.9084], ["Ta", 0.1272, 0.6865, 0.8429], ["Zr", 0.0791, 0.1473, 0.9318], ["O", 0.2129, 0.5453, 0.9113], ["O", 0.6566, 0.8348, 0.6237], ["Ta", 0.6659, 0.1513, 0.7609], ["O", 0.825, 0.2472, 0.6825], ["O", 0.3226, 0.1558, 0.9669], ["Zr", 0.4469, 0.9616, 0.884], ["O", 0.5499, 0.6873, 0.9196], ["O", 0.4001, 0.539, 0.8575], ["O", 0.0084, 0.241, 0.9005], ["O", 0.1238, 0.694, 0.764], ["Ta", 0.8181, 0.5328, 0.8905], ["O", 0.8159, 0.1717, 0.9634], ["Ta", 0.1302, 0.6631, 0.653], ["O", 0.0103, 0.532, 0.6236], ["O", 0.4924, 0.4988, 0.9661], ["O", 0.9485, 0.5369, 0.8107], ["Ta", 0.6356, 0.7111, 0.7607]]}, "structure_after_r2scan": {"lattice_angstrom": [[9.228, 5.328, 0.0], [-9.228, 5.328, 0.0], [0.0, 0.0, 46.545]], "sites_fractional": [["Si", 0.9997, 0.5015, 0.5885], ["Si", 0.1662, 0.8326, 0.5875], ["Si", 0.0016, 0.9984, 0.5893], ["Si", 0.1653, 0.3324, 0.5894], ["Si", 0.3303, 0.6633, 0.5877], ["Si", 0.3325, 0.1643, 0.588], ["Si", 0.4949, 0.4972, 0.5902], ["Si", 0.6662, 0.831, 0.5884], ["Si", 0.5001, 0.9995, 0.587], ["Si", 0.6684, 0.331, 0.5901], ["Si", 0.8315, 0.668, 0.5899], ["Si", 0.8308, 0.1634, 0.5884], ["C", 0.1662, 0.6664, 0.5746], ["C", 0.3331, 0.9985, 0.5744], ["C", 0.1665, 0.1662, 0.5757], ["C", 0.3311, 0.4983, 0.5749], ["C", 0.4986, 0.8317, 0.5752], ["C", 0.5011, 0.3325, 0.5767], ["C", 0.6638, 0.6633, 0.5758], ["C", 0.8342, 0.9987, 0.5757], ["C", 0.6661, 0.1655, 0.5748], ["C", 0.8316, 0.5, 0.5764], ["C", 0.9994, 0.8319, 0.5752], ["C", 0.9978, 0.3322, 0.5761], ["Si", 0.1665, 0.6665, 0.5344], ["Si", 0.3332, 0.9996, 0.5342], ["Si", 0.1665, 0.1666, 0.535], ["Si", 0.333, 0.4996, 0.5348], ["Si", 0.4996, 0.8328, 0.5346], ["Si", 0.5006, 0.3336, 0.5354], ["Si", 0.6659, 0.6656, 0.5352], ["Si", 0.8338, 0.9997, 0.535], ["Si", 0.6666, 0.1668, 0.5345], ["Si", 0.8325, 0.5, 0.5353], ["Si", 0.9996, 0.8329, 0.5348], ["Si", 0.9996, 0.3331, 0.5351], ["C", 0.1667, 0.5, 0.5213], ["C", 0.3333, 0.8333, 0.5213], ["C", 0.1667, 1.0, 0.5213], ["C", 0.3333, 0.3333, 0.5213], ["C", 0.5, 0.6667, 0.5213], ["C", 0.5, 0.1667, 0.5213], ["C", 0.6667, 0.5, 0.5213], ["C", 0.8333, 0.8333, 0.5213], ["C", 0.6667, 1.0, 0.5213], ["C", 0.8333, 0.3333, 0.5213], ["C", 0.0, 0.6667, 0.5213], ["C", 0.0, 0.1667, 0.5213], ["Si", 0.1667, 0.5, 0.4806], ["Si", 0.3333, 0.8333, 0.4806], ["Si", 0.1667, 1.0, 0.4806], ["Si", 0.3333, 0.3333, 0.4806], ["Si", 0.5, 0.6667, 0.4806], ["Si", 0.5, 0.1667, 0.4806], ["Si", 0.6667, 0.5, 0.4806], ["Si", 0.8333, 0.8333, 0.4806], ["Si", 0.6667, 1.0, 0.4806], ["Si", 0.8333, 0.3333, 0.4806], ["Si", 0.0, 0.6667, 0.4806], ["Si", 0.0, 0.1667, 0.4806], ["C", 0.1667, 0.6667, 0.467], ["C", 0.3333, 0.0, 0.467], ["C", 0.1667, 0.1667, 0.467], ["C", 0.3333, 0.5, 0.467], ["C", 0.5, 0.8333, 0.467], ["C", 0.5, 0.3333, 0.467], ["C", 0.6667, 0.6667, 0.467], ["C", 0.8333, 0.0, 0.467], ["C", 0.6667, 0.1667, 0.467], ["C", 0.8333, 0.5, 0.467], ["C", 0.0, 0.8333, 0.467], ["C", 0.0, 0.3333, 0.467], ["Si", 0.1667, 0.6667, 0.4265], ["Si", 0.3333, 0.0, 0.4265], ["Si", 0.1667, 0.1667, 0.4265], ["Si", 0.3333, 0.5, 0.4265], ["Si", 0.5, 0.8333, 0.4265], ["Si", 0.5, 0.3333, 0.4265], ["Si", 0.6667, 0.6667, 0.4265], ["Si", 0.8333, 0.0, 0.4265], ["Si", 0.6667, 0.1667, 0.4265], ["Si", 0.8333, 0.5, 0.4265], ["Si", 0.0, 0.8333, 0.4265], ["Si", 0.0, 0.3333, 0.4265], ["C", 1.0, 0.5, 0.4131], ["C", 0.1667, 0.8333, 0.4131], ["C", 0.0, 0.0, 0.4131], ["C", 0.1667, 0.3333, 0.4131], ["C", 0.3333, 0.6667, 0.4131], ["C", 0.3333, 0.1667, 0.4131], ["C", 0.5, 0.5, 0.4131], ["C", 0.6667, 0.8333, 0.4131], ["C", 0.5, 1.0, 0.4131], ["C", 0.6667, 0.3333, 0.4131], ["C", 0.8333, 0.6667, 0.4131], ["C", 0.8333, 0.1667, 0.4131], ["Si", 1.0, 0.5, 0.3724], ["Si", 0.1667, 0.8333, 0.3724], ["Si", 0.0, 0.0, 0.3724], ["Si", 0.1667, 0.3333, 0.3724], ["Si", 0.3333, 0.6667, 0.3724], ["Si", 0.3333, 0.1667, 0.3724], ["Si", 0.5, 0.5, 0.3724], ["Si", 0.6667, 0.8333, 0.3724], ["Si", 0.5, 1.0, 0.3724], ["Si", 0.6667, 0.3333, 0.3724], ["Si", 0.8333, 0.6667, 0.3724], ["Si", 0.8333, 0.1667, 0.3724], ["C", 0.1667, 0.6667, 0.3588], ["C", 0.3333, 0.0, 0.3588], ["C", 0.1667, 0.1667, 0.3588], ["C", 0.3333, 0.5, 0.3588], ["C", 0.5, 0.8333, 0.3588], ["C", 0.5, 0.3333, 0.3588], ["C", 0.6667, 0.6667, 0.3588], ["C", 0.8333, 0.0, 0.3588], ["C", 0.6667, 0.1667, 0.3588], ["C", 0.8333, 0.5, 0.3588], ["C", 0.0, 0.8333, 0.3588], ["C", 0.0, 0.3333, 0.3588], ["H", 0.1667, 0.6667, 0.3359], ["H", 0.3333, 0.0, 0.3359], ["H", 0.1667, 0.1667, 0.3359], ["H", 0.3333, 0.5, 0.3359], ["H", 0.5, 0.8333, 0.3359], ["H", 0.5, 0.3333, 0.3359], ["H", 0.6667, 0.6667, 0.3359], ["H", 0.8333, 0.0, 0.3359], ["H", 0.6667, 0.1667, 0.3359], ["H", 0.8333, 0.5, 0.3359], ["H", 0.0, 0.8333, 0.3359], ["H", 0.0, 0.3333, 0.3359], ["Si", 0.0006, 0.5021, 0.0009], ["Si", 0.1685, 0.834, 0.0011], ["Si", 0.0005, 0.0031, 0.0005], ["Si", 0.1707, 0.3348, 0.9996], ["Si", 0.3322, 0.6662, 0.0004], ["Si", 0.3318, 0.1666, 0.0007], ["Si", 0.5025, 0.5042, 0.9998], ["Si", 0.6677, 0.8349, 0.0002], ["Si", 0.5015, 0.0045, 0.0006], ["Si", 0.6673, 0.3338, 0.9992], ["Si", 0.8315, 0.6715, 0.9986], ["Si", 0.8329, 0.1668, 0.9995], ["C", 0.1674, 0.6679, 0.0143], ["C", 0.3338, 0.0015, 0.014], ["C", 0.1676, 0.1686, 0.014], ["C", 0.3345, 0.5013, 0.0135], ["C", 0.4997, 0.8352, 0.0126], ["C", 0.5002, 0.3346, 0.0124], ["C", 0.6669, 0.6685, 0.014], ["C", 0.8336, 0.0016, 0.0135], ["C", 0.6682, 0.1687, 0.0138], ["C", 0.8328, 0.503, 0.0123], ["C", 0.0011, 0.835, 0.0127], ["C", 0.0017, 0.334, 0.0124], ["Si", 0.1668, 0.6669, 0.0544], ["Si", 0.3334, 0.0003, 0.0544], ["Si", 0.1668, 0.1672, 0.0543], ["Si", 0.3334, 0.5, 0.054], ["Si", 0.4999, 0.8336, 0.0538], ["Si", 0.5001, 0.3336, 0.0536], ["Si", 0.6668, 0.6668, 0.0541], ["Si", 0.8332, 0.0003, 0.054], ["Si", 0.6671, 0.167, 0.0541], ["Si", 0.8328, 0.5006, 0.0535], ["Si", 0.9999, 0.8333, 0.0538], ["Si", 0.0003, 0.333, 0.0537], ["C", 0.1667, 0.5, 0.0675], ["C", 0.3333, 0.8333, 0.0675], ["C", 0.1667, 1.0, 0.0675], ["C", 0.3333, 0.3333, 0.0675], ["C", 0.5, 0.6667, 0.0675], ["C", 0.5, 0.1667, 0.0675], ["C", 0.6667, 0.5, 0.0675], ["C", 0.8333, 0.8333, 0.0675], ["C", 0.6667, 1.0, 0.0675], ["C", 0.8333, 0.3333, 0.0675], ["C", 0.0, 0.6667, 0.0675], ["C", 0.0, 0.1667, 0.0675], ["Si", 0.1667, 0.5, 0.1082], ["Si", 0.3333, 0.8333, 0.1082], ["Si", 0.1667, 1.0, 0.1082], ["Si", 0.3333, 0.3333, 0.1082], ["Si", 0.5, 0.6667, 0.1082], ["Si", 0.5, 0.1667, 0.1082], ["Si", 0.6667, 0.5, 0.1082], ["Si", 0.8333, 0.8333, 0.1082], ["Si", 0.6667, 1.0, 0.1082], ["Si", 0.8333, 0.3333, 0.1082], ["Si", 0.0, 0.6667, 0.1082], ["Si", 0.0, 0.1667, 0.1082], ["C", 0.1667, 0.6667, 0.1217], ["C", 0.3333, 0.0, 0.1217], ["C", 0.1667, 0.1667, 0.1217], ["C", 0.3333, 0.5, 0.1217], ["C", 0.5, 0.8333, 0.1217], ["C", 0.5, 0.3333, 0.1217], ["C", 0.6667, 0.6667, 0.1217], ["C", 0.8333, 0.0, 0.1217], ["C", 0.6667, 0.1667, 0.1217], ["C", 0.8333, 0.5, 0.1217], ["C", 0.0, 0.8333, 0.1217], ["C", 0.0, 0.3333, 0.1217], ["Si", 0.1667, 0.6667, 0.1623], ["Si", 0.3333, 0.0, 0.1623], ["Si", 0.1667, 0.1667, 0.1623], ["Si", 0.3333, 0.5, 0.1623], ["Si", 0.5, 0.8333, 0.1623], ["Si", 0.5, 0.3333, 0.1623], ["Si", 0.6667, 0.6667, 0.1623], ["Si", 0.8333, 0.0, 0.1623], ["Si", 0.6667, 0.1667, 0.1623], ["Si", 0.8333, 0.5, 0.1623], ["Si", 0.0, 0.8333, 0.1623], ["Si", 0.0, 0.3333, 0.1623], ["C", 1.0, 0.5, 0.1757], ["C", 0.1667, 0.8333, 0.1757], ["C", 0.0, 0.0, 0.1757], ["C", 0.1667, 0.3333, 0.1757], ["C", 0.3333, 0.6667, 0.1757], ["C", 0.3333, 0.1667, 0.1757], ["C", 0.5, 0.5, 0.1757], ["C", 0.6667, 0.8333, 0.1757], ["C", 0.5, 1.0, 0.1757], ["C", 0.6667, 0.3333, 0.1757], ["C", 0.8333, 0.6667, 0.1757], ["C", 0.8333, 0.1667, 0.1757], ["Si", 1.0, 0.5, 0.2164], ["Si", 0.1667, 0.8333, 0.2164], ["Si", 0.0, 0.0, 0.2164], ["Si", 0.1667, 0.3333, 0.2164], ["Si", 0.3333, 0.6667, 0.2164], ["Si", 0.3333, 0.1667, 0.2164], ["Si", 0.5, 0.5, 0.2164], ["Si", 0.6667, 0.8333, 0.2164], ["Si", 0.5, 1.0, 0.2164], ["Si", 0.6667, 0.3333, 0.2164], ["Si", 0.8333, 0.6667, 0.2164], ["Si", 0.8333, 0.1667, 0.2164], ["C", 0.1667, 0.6667, 0.2299], ["C", 0.3333, 0.0, 0.2299], ["C", 0.1667, 0.1667, 0.2299], ["C", 0.3333, 0.5, 0.2299], ["C", 0.5, 0.8333, 0.2299], ["C", 0.5, 0.3333, 0.2299], ["C", 0.6667, 0.6667, 0.2299], ["C", 0.8333, 0.0, 0.2299], ["C", 0.6667, 0.1667, 0.2299], ["C", 0.8333, 0.5, 0.2299], ["C", 0.0, 0.8333, 0.2299], ["C", 0.0, 0.3333, 0.2299], ["H", 0.1667, 0.6667, 0.2529], ["H", 0.3333, 0.0, 0.2529], ["H", 0.1667, 0.1667, 0.2529], ["H", 0.3333, 0.5, 0.2529], ["H", 0.5, 0.8333, 0.2529], ["H", 0.5, 0.3333, 0.2529], ["H", 0.6667, 0.6667, 0.2529], ["H", 0.8333, 0.0, 0.2529], ["H", 0.6667, 0.1667, 0.2529], ["H", 0.8333, 0.5, 0.2529], ["H", 0.0, 0.8333, 0.2529], ["H", 0.0, 0.3333, 0.2529], ["O", 0.3042, 0.3098, 0.6848], ["O", 0.3426, 0.2082, 0.8506], ["O", 0.5003, 0.0026, 0.6235], ["Zr", 0.506, 0.801, 0.6511], ["O", 0.9169, 0.7173, 0.8181], ["Ta", 0.4511, 0.2545, 0.7661], ["O", 0.5542, 0.8468, 0.8498], ["O", 0.1055, 0.9671, 0.8406], ["O", 0.7291, 0.5945, 0.91], ["O", 0.3167, 0.8315, 0.9207], ["O", 0.0788, 0.1032, 0.7248], ["O", 0.7127, 0.7653, 0.7404], ["Zr", 0.7993, 0.0481, 0.7011], ["O", 0.8159, 0.8871, 0.8542], ["O", 0.3323, 0.1417, 0.6231], ["O", 0.5446, 0.3927, 0.8022], ["Zr", 0.6891, 0.1879, 0.9377], ["Zr", 0.3168, 0.4551, 0.6544], ["O", 0.8479, 0.9031, 0.9139], ["O", 0.6171, 0.2063, 0.7639], ["O", 0.1871, 0.8335, 0.9652], ["O", 0.1333, 0.3528, 0.7974], ["O", 0.0075, 0.0192, 0.9656], ["O", 0.8638, 0.9245, 0.6816], ["O", 0.3785, 0.1466, 0.7298], ["O", 0.6408, 0.991, 0.6708], ["O", 0.3069, 0.3408, 0.9096], ["O", 0.5401, 0.4369, 0.7477], ["Ta", 0.146, 0.6467, 0.9383], ["O", 0.003, 0.6528, 0.917], ["O", 0.4719, 0.4881, 0.6247], ["O", 0.6918, 0.7443, 0.8044], ["O", 0.3174, 0.6358, 0.8167], ["O", 0.6851, 0.4349, 0.8616], ["Ta", 0.3439, 0.0119, 0.6493], ["O", 0.8369, 0.6865, 0.6248], ["O", 0.1906, 0.7869, 0.8207], ["O", 0.1895, 0.3326, 0.9639], ["O", 0.6721, 0.8334, 0.9653], ["O", 0.1862, 0.3981, 0.744], ["Ta", 0.2408, 0.1417, 0.7044], ["O", 0.1777, 0.8377, 0.6235], ["O", 0.0076, 0.9899, 0.6242], ["O", 0.8254, 0.6019, 0.7672], ["O", 0.4714, 0.64, 0.6735], ["O", 0.1269, 0.4242, 0.8545], ["Zr", 0.2162, 0.3022, 0.8693], ["O", 0.6783, 0.0233, 0.9043], ["Zr", 0.364, 0.5191, 0.9355], ["O", 0.2987, 0.7138, 0.8732], ["Zr", 0.849, 0.0442, 0.881], ["O", 0.4586, 0.616, 0.7761], ["O", 0.6669, 0.322, 0.9642], ["O", 0.1874, 0.9993, 0.6749], ["O", 0.4996, 0.0226, 0.9652], ["O", 0.8129, 0.1561, 0.6237], ["O", 0.4903, 0.1023, 0.9136], ["Ta", 0.9216, 0.8901, 0.8221], ["O", 0.9742, 0.9964, 0.7878], ["O", 0.8745, 0.1574, 0.7417], ["O", 0.6233, 0.9794, 0.7296], ["O", 0.0159, 0.7003, 0.6714], ["Ta", 0.5255, 0.7672, 0.8138], ["O", 0.0143, 0.5164, 0.9659], ["O", 0.8129, 0.1939, 0.8555], ["O", 0.3169, 0.6516, 0.965], ["O", 0.3239, 0.662, 0.6238], ["O", 0.3809, 0.0901, 0.7982], ["Ta", 0.2489, 0.5215, 0.7742], ["O", 0.5669, 0.9255, 0.7905], ["Ta", 0.7218, 0.7428, 0.9347], ["O", 0.1712, 0.5201, 0.6714], ["O", 0.5054, 0.1453, 0.6694], ["Ta", 0.6975, 0.1813, 0.6516], ["Ta", 0.5154, 0.3831, 0.8415], ["O", 0.0318, 0.1614, 0.8433], ["Zr", 0.9904, 0.6275, 0.7898], ["O", 0.1692, 0.3368, 0.6242], ["Ta", 0.9511, 0.2763, 0.8275], ["Ta", 0.3311, 0.0056, 0.9387], ["Zr", 0.9462, 0.8388, 0.6541], ["Ta", 0.2878, 0.9934, 0.8308], ["O", 0.8226, 0.6902, 0.964], ["O", 0.6811, 0.3155, 0.6253], ["O", 0.2681, 0.2272, 0.7718], ["Zr", 0.0581, 0.1878, 0.7647], ["O", 0.9922, 0.5949, 0.8646], ["O", 0.3253, 0.8308, 0.6653], ["O", 0.4186, 0.0055, 0.8582], ["O", 0.1976, 0.0273, 0.9165], ["O", 0.8493, 0.1663, 0.7949], ["O", 0.8036, 0.3517, 0.9093], ["Ta", 0.1624, 0.6193, 0.8469], ["Zr", 0.132, 0.1542, 0.936], ["O", 0.1875, 0.5248, 0.9177], ["O", 0.6574, 0.8282, 0.6232], ["Ta", 0.6881, 0.0814, 0.7634], ["O", 0.8313, 0.24, 0.6815], ["O", 0.316, 0.148, 0.9648], ["Zr", 0.475, 0.9087, 0.8876], ["O", 0.5339, 0.6884, 0.9171], ["O", 0.4224, 0.4806, 0.8524], ["O", 0.0413, 0.1843, 0.8993], ["O", 0.1564, 0.6292, 0.7677], ["Ta", 0.837, 0.5218, 0.8929], ["O", 0.8229, 0.1656, 0.9643], ["Ta", 0.1377, 0.6504, 0.6525], ["O", 0.0134, 0.5234, 0.6233], ["O", 0.5041, 0.5168, 0.9647], ["O", 0.976, 0.47, 0.8152], ["Ta", 0.6571, 0.6273, 0.7653]]}, "definitions": "The barrier for holes is the channel's valence edge less the insulator's, and that for electrons is the insulator's conduction edge less the channel's. By our own rule, the glass's valence edge passes over one filled level for every 20 anions, which in oxides usually puts it 0.2 to 0.7 eV under the highest, and with nitrogen can put it further. Its conduction edge passes over up to as many empty levels that are spread over fewer than ten atoms.", "run_times": ["r²SCAN and HSE06 on the channel's crystal (8 atoms): 8 s on 16 vCPUs (Intel Xeon).", "melt, quench and vibrations of the glass with PET-MAD, 6 runs (99 atoms): 1,758 to 2,033 s each on 4 vCPUs (AMD EPYC).", "r²SCAN relaxation of the glass in the DFT code, 6 runs (99 atoms): 160 to 727 s each on 16 vCPUs (AMD EPYC, Intel Xeon).", "levels of the glass in the DFT code, once with HSE06 and twice with dielectric-dependent PBE0, 6 runs (99 atoms): 276 to 419 s each on 16 vCPUs (AMD EPYC, Intel Xeon).", "melt and quench of the insulator on the channel with PET-MAD, 10 runs (279 atoms): 811 to 1,523 s each on 16 vCPUs (AMD EPYC).", "r²SCAN relaxation of the stack in the DFT code, 10 runs (375 atoms): 249 to 514 s each on 16 vCPUs (Intel Xeon)."]}